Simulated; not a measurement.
{"formula": "Ca2SiSe4", "space_group": "Pnma", "property": "point defect", "of": {"defect": "Si vacancy"}, "method": {"name": "HSE06 supercell at one k-point, with the atoms held where r²SCAN+rVV10 left them after a search in PBEsol, and corrected for its size", "program": "VASP 6.6.1, with our DFT code for the band gap and the permittivities, and pydefect 0.10.1 for the correction", "known_error": "This sort of defect wasn't checked systematically, but donors' levels deeper than 0.1 eV were 0.3 eV from measured ones on average, and anion vacancies' 0.5 eV; it binds localised holes less deeply than our study in r²SCAN, by up to 2 eV in the widest gaps."}, "notes": ["Charges from +4 to −4 were calculated, in a supercell of 56 atoms whose images lie 10.7 Å apart. There, at one mean-value k-point, away from Γ, VASP relaxed 58 defect structures with PBEsol, and then, with r²SCAN+rVV10, the best at each charge that the defect held. A relaxation stops, often at its first step in the second functional, once it is predicted to gain under 4 meV more in the first or 8 meV in the second, and that gain is counted. One that runs out of steps may have up to 50 meV left. The size correction (after Kumagai and Oba) uses a static permittivity of 7.8 to 8.6 by axis.", "The remaining notes are on the crystal's structure and ground state.", "The gap in r²SCAN+rVV10 is typically 20 to 30% too narrow, by our tests."], "caution": "Some of these results are doubtful; see the notes after them.", "structure": {"cell": {"a": 14.038, "b": 8.527, "c": 6.521}, "sites": [["Ca", "4a", 0, 0, 0], ["Ca", "4c", 0.2275, 0.25, 0.4767], ["Si", "4c", 0.4074, 0.25, 0.9005], ["Se", "4c", 0.0586, 0.25, 0.7297], ["Se", "4c", 0.4085, 0.25, 0.2464], ["Se", "8d", 0.1702, 0.5399, 0.2606]], "relaxed_in": "r²SCAN+rVV10", "starting_structure": "a calculated one from the Materials Project"}, "values": {"stable_charges": null, "transition_levels": null}, "ground_state": {"method": "r²SCAN+rVV10", "program": "our DFT code", "energy_above_hull_meV_per_atom": 8, "magnetic_order": "none"}, "notes_on_the_results": {"notes": ["VASP then ran HSE06 on seven of the defect's structures and on the perfect cell, with the atoms held. Those are the states that were stable in r²SCAN or might become so, and the hybrid hasn't tested any other charge. The valence-band top is the perfect cell's highest level, moved by r²SCAN's step from its k-point to the true top, and the gap of 3.5 eV is HSE06's by our DFT code.", "Its levels in HSE06 aren't settled, since not every run finished soundly.", "Counting from the valence-band top, the study from r²SCAN+rVV10's energies, in the same gap, has (+2/+1) at 1.07 eV; (+1/0) at 1.18 eV; (0/−2) unsettled at 2.04 eV; (−2/−3) unsettled at 2.24 eV; (−3/−4) at 2.97 eV. That study's energy at a charge of −3 isn't plain r²SCAN's, whose self-interaction tends to spread a carrier. The trapped hole's energy is taken from its orbital, as calculated in the same structure without that carrier.", "These further numbers aren't settled. By HSE06's own states, at +2, +1, 0, −2, −3 and −4, (+2/0) lies 1.23 eV above the valence-band top, (0/−2) lies 1.24 eV below the conduction-band bottom, (−2/−3) lies 0.76 eV below the conduction-band bottom and (−3/−4) lies 0.67 eV below the conduction-band bottom.", "The remaining notes are on the crystal's structure and ground state.", "Learned potentials relaxed some other structures of this formula and put them higher, and DFT didn't calculate them, so one may still be lower."]}, "run_times": {"this_property": ["Our DFT code, r²SCAN single point (28 atoms, 12 k-points): 21 s on 4 vCPUs (AMD EPYC).", "Our DFT code, r²SCAN single point (28 atoms, 48 k-points): 18 s on 16 vCPUs (AMD EPYC).", "Our DFT code, r²SCAN single point with band energies, 3 runs (28 atoms, 12 k-points): from 12 s (bands at 12 k-points) to 42 s (bands at 80 k-points) on 16 vCPUs (AMD EPYC), summing to 78 s.", "Our DFT code, HSE06 single point with band energies (28 atoms, 18 k-points, bands at 3 k-points): 4.7 min on 32 vCPUs (AMD EPYC).", "Our DFT code, r²SCAN single point with band energies (28 atoms, 30 k-points, bands at 4 k-points): 15 s on 16 vCPUs (AMD EPYC).", "Our DFT code, r²SCAN DFPT Γ-point phonons, permittivity and Born charges with their ground state (28 atoms, 24 k-points, further k-points of its own for the field's response): 3.1 min on 16 vCPUs (AMD EPYC).", "pydefect, finite-size charge corrections, 70 runs: 2 to 4 s each on 4 vCPUs, summing to 2.8 min.", "Its runs, timed or not, include those on the perfect crystal, and the semilocal search for the defect's structures."]}}